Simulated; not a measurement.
{"formula": "GaSbF6", "space_group": "C2/m", "property": "large polarons", "method": {"name": "r²SCAN, by Fröhlich's model and Feynman's solution of it, from the band masses, the Born charges and the vibrations at Γ", "program": "dft", "known_error": "In our tests on six simple semiconductors and halides, the electrons' coupling lay within 20% of the value that follows from measurements in five (listed by Devreese, arXiv:cond-mat/0004497) and was half of it in CuCl (whose measured phonon we took from memory), and holes, edges of d or f bands and compounds of Pb, Bi or Po weren't tested."}, "notes": ["Spin–orbit coupling is left out. Where an edge is made of the levels of Sb, other than s levels, it can change that carrier's mass severalfold, and the other values change with the mass.", "Masses are in electron masses, at the polar phonons' energy from each band edge, and α is the Fröhlich coupling. The model leaves out short-range forces, which can trap a carrier whatever its α.", "Here k is in the reciprocal vectors of the cell that is given.", "The remaining notes are on the crystal's structure and ground state.", "The gap of a halide in r²SCAN is typically 25 to 35% too narrow, by our tests."], "caution": "Some of these results are doubtful; see the notes after them.", "structure": {"cell": {"a": 9.471, "b": 5.776, "c": 5.498, "beta": 124.74}, "sites": [["Ga", "2a", 0, 0, 0], ["Sb", "2d", 0, 0.5, 0.5], ["F", "4i", 0.2297, 0, 0.1106], ["F", "8j", 0.0583, 0.2316, 0.2865]], "relaxed_in": "r²SCAN", "starting_structure": "a calculated one from the Alexandria database"}, "values": {"electron_frohlich_coupling": null, "electron_polaron_binding_meV": null, "electron_polaron_mass_m_e": null, "hole_frohlich_coupling": null, "hole_polaron_binding_meV": null, "hole_polaron_mass_m_e": null, "mean_longitudinal_polar_phonon_meV": null}, "ground_state": {"method": "r²SCAN", "program": "dft", "energy_above_hull_meV_per_atom": 98, "magnetic_order": "none"}, "notes_on_the_results": {"notes": ["A vibration at Γ is imaginary, at 45i cm⁻¹, so the crystal would distort. That vibration's kinetic energy is 100% F.", "ε∞ is 2.58. What follows is for the undistorted crystal, and leaves out any vibration that stays imaginary with the long wave's own field. By the others, 1/ε∞ − 1/ε₀, as a mean over directions, is 0.304. The longitudinal polar modes that screen most lie between 27 and 71 meV. Of all this, only ε∞ counts as a value.", "Electrons, at the zone-boundary point k = (1, 0, −0.5): the conductivity mass is 0.71, and α uses ⟨√m⟩² = 0.71. Summed over the polar modes, α is 4.11, and with a mean phonon of 55 meV the length √(ħ/2mω) is 9.8 Å. The polaron is bound by 242 meV, and its mass is 1.9. Another valley at a point near k = (0, 0, 0.5), 0.06 eV further from the gap, is left out. None of these numbers for the electrons counts as a value, since the crystal would distort.", "Holes, at the zone-boundary point k = (0.5, 0.5, −0.5): the conductivity mass is 1.6, and α uses ⟨√m⟩² = 2.6. Summed over the polar modes, α is 7.82, and with a mean phonon of 55 meV the length √(ħ/2mω) is 5.2 Å. The polaron is bound by 519 meV, and its mass is 400. With the band's anisotropy, the coupling is taken to add to the polaron's mass as α = 11.76 would in a round band. By direction and band, the masses run from about 0.62 to 34 or more, so one mass stands for them only roughly. The polaron's binding and mass are unsure, since so strongly coupled a carrier may well trap itself and hop, which a large polaron's model doesn't describe. None of these numbers for the holes counts as a value, since the crystal would distort."]}, "run_times": {"this_property": ["r²SCAN DFPT Γ-point phonons, permittivity and Born charges with their ground state (8 atoms, 72 k-points, further k-points of its own for the field's response): 8 s on 16 vCPUs (AMD EPYC).", "r²SCAN single point with band energies, 5 runs (8 atoms, 72 k-points): from 7 s (bands at 16 k-points) to 17 s (bands at 189 k-points) on 4 vCPUs (Intel Xeon), summing to 56 s.", "Together these used 5.9 vCPU-minutes."]}}